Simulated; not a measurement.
{"stack_from_the_bottom_up": "Ta(110) | Al-terminated CuAl2(110)", "subject": "The electrical resistance and the adhesion of a clean, sharp join of two conductors, as at the floor of a via in a chip's wiring.", "series": ["Sharp joins with Ta(110) (what changes is the other conductor, and with it the match of the lattices)", "Sharp joins with Al-terminated CuAl2(110) (what changes is the other conductor, and with it the match of the lattices)"], "method": {"structure": "Plane-wave PAW r²SCAN in our DFT code, at 0 K, with a smooth cutoff centred on 450 eV and no spin–orbit coupling. The slab has 123 atoms and 79 Å², with vacuum beyond it and a dipole correction. Its crystals share one plane lattice, at which each bulk was relaxed along the normal. Each lead's outer planes keep that bulk's spacing, and the upper ones move as one block. The rest was relaxed with 10 k-points in the plane and 0.2 eV of Gaussian smearing, without spin.", "search": "The learned potentials PET-MAD-XS and PET-MAD proposed forms, in 810 relaxations and short anneals. Those varied each crystal's translation and twin, and the number of each lead's atoms at its face (by whole formula units), which come from or go to its bulk. The first, independent searches ended 0.00 and 0.01 J/m² over PET-MAD's lowest, and others went on from their forms, so a lower one may well exist. r²SCAN relaxed 6 forms, and a further search followed. It held a compound lead's face at a fixed, higher count of atoms, in 8 separate runs on the same potentials, with 600 relaxations and anneals in all. Added atoms could reach further out by their own volume, but forms whose first layers mixed were set aside. Searches like the first, with that room, went on from its lowest forms for 1,215 more. r²SCAN relaxed 27 new forms, and the lowest of all that kept both leads' crystals whole is given. The faces, their terminations and orientation, and the repeat were chosen, and not searched. The interfaces were kept sharp, so mixing and reaction weren't tried.", "resistance": "Landauer transmission at zero bias between two semi-infinite perfect crystals, from plane-wave PAW DFT in our DFT code, in r²SCAN, PBEsol, LAK (the meta-GGA of Lebeda, Aschebrock and Kümmel) and PBEsol+SOC (with spin–orbit coupling), all on one structure. The junction's potential comes from a slab of 233 atoms, with about 15 Å or more of each crystal, k-points that span 38 Å or more, a Gaussian smearing of 0.1 eV and no search for lower electronic states. Each crystal's potential comes from a bulk run of its own. The plane waves fade out smoothly around 450 eV in r²SCAN, 360 eV in PBEsol, 570 eV in LAK and 360 eV in PBEsol+SOC. The conductance per area, G, is averaged over the electrons' energies at 300 K, with the atoms at rest, and is summed over 62 inequivalent k-points in r²SCAN, on a fixed mesh of 20×6. With G₁ and G₂ the perfect crystals' ballistic conductances, the specific resistance is 1/G − (1/G₁ + 1/G₂)/2, a formula that takes the arriving electrons' directions to be randomised. 1 fΩ m² is 10⁻¹⁵ Ω m².", "adhesion": "The work of adhesion parts two materials. A bare lead is left with a perfect, pure face, for which any atoms come from or go to its bulk. Each half keeps the stack's plane lattice, and was shaken and relaxed by r²SCAN, with no search for reconstructions. The energies are single points with 24 k-points and 0.15 eV of smearing, extrapolated to none, each with a search for lower electronic states, which tries other magnetic orders in r²SCAN only. PBEsol and RPBE use r²SCAN's structures, scaled evenly to their own mean volume of the two leads."}, "checks_and_errors": {"resistance": "This method missed its lab check. On sharp joins of 27 pairs of elemental metals, the main method differed from the resistances measured in cold, mostly sputtered multilayers by a factor of 1.8 on average, with 16 too high, and several off by over threefold. A magnet counted by a quarter of the sum of its two spins' resistances. Without the 4 pairs that mix most in those samples the mean factor was 1.6. Where two pairs' measurements differ by over 75%, it ordered them rightly 83% of the time. Through a layer of h-BN it was many orders of magnitude under the one measurement, whose transferred sheet may not have been in clean contact. We found no usable measurement for a conducting liner, a residue or a compound's join. As a second code, SIESTA with TBtrans repeated 88 of our smaller junctions in PBEsol, on the same structures and by the same formula. Of those, 53 had a liner or residue, and 81 were drawn at random. It gave no result on 2 more. It hadn't finished 2 more. Our DFT code's whole resistance differed from SIESTA's by a median 1.9%, and by at most 17%.", "adhesion": "Works of adhesion missed our lab check, on 12 similar pairs, nearly all with Cu. Clean cells at 0 K differed from the measurements, most of which were made hot, by 99% of their size on average (10 too high).", "our_tests_of_these_stacks": "In 12 stacks, longer leads with refined k-points moved the resistance by under 4%, but by 9% through graphene. In eight, denser k-points moved the work by under 1%. Relaxing 4 Å more of each lead moved the work by up to 3%, and the resistance by up to 4% in six joins and by 5, 9 and 21% through three crystalline films. In 12 joins drawn at random, a search of twice the effort from another seed found a form over 0.01 J/m² lower once, by 0.02 J/m². Another orientation can change both values far more. ", "limits": "A real join is often rough, mixed or contaminated. A small repeat has no widely spaced misfit dislocations, and fixes the crystals' orientation and strain."}, "layers_in_r²SCAN": {"lower Ta": {"crystal": "bcc", "surface_cells": 10, "principal_strains_in_the_plane_percent": [1.4, 1.3], "strain_along_the_normal_percent": -1.4}, "upper CuAl2": {"crystal": "θ phase", "surface_cells": 4, "principal_strains_in_the_plane_percent": [-1.3, -1.3], "strain_along_the_normal_percent": 1.1, "least_angle_between_its_closest_rows_and_those_of_the_crystal_below_deg": 3}, "atoms_added_to_the_lower_and_the_upper_lead's_perfect_face": [0, 9]}, "resistance": {"by_method": {"r²SCAN": {"specific_resistance_fOhm_m2": 1.79, "conductance_per_fOhm_m2": 0.3781, "perfect_crystal's_ballistic_conductance_per_fOhm_m2": {"lower Ta": 1.69, "upper CuAl2": 0.892}, "percent_of_channels_reflected": {"lower Ta": 77.6, "upper CuAl2": 57.6}, "percent_that_must_reflect_for_want_of_a_channel_at_the_same_wavevector_of_this_cell": {"lower Ta": 48.0, "upper CuAl2": 2.0}, "change_in_the_resistance_on_every_other_k_point_percent": -1.5}, "PBEsol": {"specific_resistance_fOhm_m2": 1.65, "conductance_per_fOhm_m2": 0.4015, "perfect_crystal's_ballistic_conductance_per_fOhm_m2": {"lower Ta": 1.74, "upper CuAl2": 0.912}, "percent_of_channels_reflected": {"lower Ta": 76.9, "upper CuAl2": 56.0}, "percent_that_must_reflect_for_want_of_a_channel_at_the_same_wavevector_of_this_cell": {"lower Ta": 48.0, "upper CuAl2": 1.0}, "change_in_the_resistance_on_every_other_k_point_percent": -1.8}, "LAK": {"specific_resistance_fOhm_m2": 1.97, "conductance_per_fOhm_m2": 0.3512, "perfect_crystal's_ballistic_conductance_per_fOhm_m2": {"lower Ta": 1.61, "upper CuAl2": 0.882}, "percent_of_channels_reflected": {"lower Ta": 78.2, "upper CuAl2": 60.2}, "percent_that_must_reflect_for_want_of_a_channel_at_the_same_wavevector_of_this_cell": {"lower Ta": 47.0, "upper CuAl2": 3.0}, "change_in_the_resistance_on_every_other_k_point_percent": -2.6}, "PBEsol+SOC": {"specific_resistance_fOhm_m2": 1.66, "conductance_per_fOhm_m2": 0.3999, "perfect_crystal's_ballistic_conductance_per_fOhm_m2": {"lower Ta": 1.73, "upper CuAl2": 0.911}, "percent_of_channels_reflected": {"lower Ta": 76.9, "upper CuAl2": 56.1}, "percent_that_must_reflect_for_want_of_a_channel_at_the_same_wavevector_of_this_cell": {"lower Ta": 48.0, "upper CuAl2": 1.0}, "change_in_the_resistance_on_every_other_k_point_percent": -1.7}}, "range_across_methods_as_percent_of_their_mean": 17.9, "what_it_adds_to_a_via_of_10_by_10_nm_in_r²SCAN_ohm": 17.9, "specific_resistance_if_the_join_scattered_every_electron_at_random_from_r²SCAN's_leads_fOhm_m2": 0.857}, "adhesion": {"lower Ta | upper CuAl2": {"work_of_adhesion_J_m2": {"r²SCAN": 3.54, "PBEsol": 3.6, "RPBE": 2.92}, "work_functions_of_the_parted_faces_in_r²SCAN_eV": {"lower half": 4.8, "upper half": 4.34}}}, "other_low_forms": [{"r²SCAN_energy_over_the_given_form_J_m2": 0.014, "atoms_added_to_the_lower_and_the_upper_lead's_perfect_face": [0, 12], "r²SCAN_specific_resistance_fOhm_m2": 1.51}], "with_copper_for_comparison": {"Ta(110) | Cu(111)": {"specific_resistance_fOhm_m2": {"r²SCAN": 0.887, "PBEsol": 0.807, "LAK": 1.02, "PBEsol+SOC": 0.823}, "work_of_adhesion_J_m2": {"r²SCAN": 3.51, "PBEsol": 3.65, "RPBE": 2.79}}, "Cu(111) | Al-terminated CuAl2(110)": {"work_of_adhesion_J_m2": {"r²SCAN": 2.43, "PBEsol": 2.59, "RPBE": 1.79}}}, "bonds_and_charges_in_r²SCAN": {"lower Ta | upper CuAl2": {"spacing_of_the_two_first_layers_A": 2.21, "their_ranges_of_heights_A": [0.28, 0.67], "pairs_of_the_two_materials": {"Ta-Al": {"shortest_A": 2.66, "within_3.19_A": {"per_nm2": 35.3, "mean_A": 2.85}}}, "atoms_at_the_interface": {"lower Ta": {"Ta": {"atoms": 10}}, "upper CuAl2": {"Al": {"atoms": 10}}}}, "the leads' deeper relaxed planes": {"lower Ta": {"Ta": {"atoms": 20}}, "upper CuAl2": {"Al": {"atoms": 16}, "Cu": {"atoms": 8}}}}, "notes": ["The given form has 9 atoms added to the upper CuAl2's perfect face. That takes diffusion, so a real interface needn't reach it. ", "In LAK: a crystal's potential in the slab strays from its bulk's by over 0.15 eV somewhere, so the slab may be too short.", "The first layer of a lead with added atoms, whose spacing is given, ends at the widest gap in height that begins within 1 Å of its outermost atom."], "structure": {"about": "The relaxed slab. Its first 20 atoms and its next 28 are perfect crystal, which the lower and the upper lead continue.", "cell_A": [[4.7366, 0.0, 0.0], [0.0, 16.7495, 0.0], [0.0, 0.0, 35.0]], "atoms_A": [["Ta", 0.0, 10.05, 8.803], ["Ta", 2.368, 8.375, 8.803], ["Ta", 0.0, 6.7, 8.803], ["Ta", 2.368, 5.025, 8.803], ["Ta", 0.0, 3.35, 8.803], ["Ta", 2.368, 1.675, 8.803], ["Ta", 0.0, 0.0, 8.803], ["Ta", 2.368, 15.075, 8.803], ["Ta", 0.0, 13.4, 8.803], ["Ta", 2.368, 11.725, 8.803], ["Ta", 0.0, 8.375, 6.5], ["Ta", 2.368, 6.7, 6.5], ["Ta", 0.0, 5.025, 6.5], ["Ta", 2.368, 3.35, 6.5], ["Ta", 0.0, 1.675, 6.5], ["Ta", 2.368, 0.0, 6.5], ["Ta", 0.0, 15.075, 6.5], ["Ta", 2.368, 13.4, 6.5], ["Ta", 0.0, 11.725, 6.5], ["Ta", 2.368, 10.05, 6.5], ["Al", 2.691, 11.726, 24.957], ["Al", 0.323, 7.538, 24.957], ["Al", 2.691, 3.351, 24.957], ["Al", 0.323, 15.913, 24.957], ["Al", 0.323, 10.385, 26.305], ["Al", 2.691, 6.198, 26.305], ["Al", 0.323, 2.011, 26.305], ["Al", 2.691, 14.573, 26.305], ["Al", 0.323, 13.066, 26.305], ["Al", 2.691, 8.878, 26.305], ["Al", 0.323, 4.691, 26.305], ["Al", 2.691, 0.504, 26.305], ["Al", 2.691, 11.726, 27.653], ["Al", 0.323, 7.538, 27.653], ["Al", 2.691, 3.351, 27.653], ["Al", 0.323, 15.913, 27.653], ["Cu", 1.507, 13.819, 28.45], ["Cu", 3.875, 9.632, 28.45], ["Cu", 1.507, 5.444, 28.45], ["Cu", 3.875, 1.257, 28.45], ["Cu", 3.875, 13.819, 28.45], ["Cu", 1.507, 9.632, 28.45], ["Cu", 3.875, 5.444, 28.45], ["Cu", 1.507, 1.257, 28.45], ["Al", 0.323, 11.726, 29.246], ["Al", 2.691, 7.538, 29.246], ["Al", 0.323, 3.351, 29.246], ["Al", 2.691, 15.913, 29.246], ["Ta", 0.008, 15.087, 15.713], ["Ta", 2.396, 13.387, 15.818], ["Ta", 4.73, 11.725, 15.702], ["Ta", 2.395, 10.06, 15.818], ["Ta", 0.01, 8.362, 15.714], ["Ta", 2.39, 6.71, 15.66], ["Ta", 0.012, 4.954, 15.589], ["Ta", 2.363, 3.349, 15.542], ["Ta", 0.012, 1.743, 15.589], ["Ta", 2.387, -0.012, 15.661], ["Ta", 0.005, 13.39, 13.45], ["Ta", 2.373, 11.724, 13.482], ["Ta", 0.005, 10.059, 13.45], ["Ta", 2.373, 8.417, 13.437], ["Ta", 0.001, 6.741, 13.388], ["Ta", 2.366, 5.052, 13.34], ["Ta", 4.729, 3.349, 13.322], ["Ta", 2.365, 1.646, 13.34], ["Ta", 0.0, 16.708, 13.388], ["Ta", 2.373, 15.031, 13.437], ["Ta", 0.002, 11.724, 11.126], ["Ta", 2.369, 10.069, 11.115], ["Ta", 0.0, 8.403, 11.111], ["Ta", 2.366, 6.735, 11.095], ["Ta", -0.005, 5.053, 11.079], ["Ta", 2.363, 3.35, 11.071], ["Ta", -0.005, 1.647, 11.079], ["Ta", 2.366, 16.713, 11.095], ["Ta", 0.0, 15.046, 11.11], ["Ta", 2.37, 13.38, 11.116], ["Al", 2.67, 1.728, 17.705], ["Al", 2.675, 11.725, 18.371], ["Cu", 0.314, 7.641, 19.855], ["Cu", 1.518, 5.496, 19.876], ["Cu", 3.905, 1.245, 19.853], ["Cu", 3.846, 13.705, 19.931], ["Cu", 3.846, 9.746, 19.93], ["Al", 0.35, 11.725, 20.637], ["Al", 2.688, 7.594, 20.78], ["Al", 0.32, 3.35, 20.797], ["Al", 2.692, 15.855, 20.78], ["Al", 2.688, 10.399, 22.057], ["Al", 0.332, 6.176, 22.027], ["Al", 2.704, 1.983, 22.005], ["Al", 0.327, 14.509, 22.042], ["Al", 2.684, 13.052, 22.058], ["Al", 0.325, 8.941, 22.041], ["Al", 2.701, 4.72, 22.004], ["Al", 0.331, 0.527, 22.028], ["Al", 0.325, 11.726, 23.379], ["Al", 2.69, 7.552, 23.417], ["Al", 0.317, 3.351, 23.416], ["Al", 2.687, 15.9, 23.417], ["Cu", 3.876, 13.813, 24.178], ["Cu", 1.506, 9.64, 24.181], ["Cu", 3.874, 5.449, 24.161], ["Cu", 1.509, 1.257, 24.157], ["Cu", 1.504, 13.811, 24.181], ["Cu", 3.878, 9.638, 24.178], ["Cu", 1.509, 5.446, 24.158], ["Cu", 3.874, 1.252, 24.162], ["Cu", 0.317, 15.81, 19.858], ["Al", 0.29, 6.495, 17.746], ["Cu", 1.544, 13.699, 19.854], ["Al", 2.671, 4.971, 17.704], ["Al", 0.236, 13.376, 17.822], ["Al", 2.629, 15.211, 18.004], ["Cu", 1.519, 1.207, 19.878], ["Al", 2.638, 8.236, 18.005], ["Al", 0.314, 3.35, 17.989], ["Cu", 2.659, 3.35, 19.637], ["Al", 0.293, 0.204, 17.747], ["Al", 0.232, 10.071, 17.821], ["Cu", 3.904, 5.454, 19.854], ["Cu", 1.543, 9.75, 19.854]]}, "run_times": ["r²SCAN relaxation of a bulk crystal, in our DFT code (1 atoms): 5 s on 8 vCPUs (AMD EPYC).", "r²SCAN relaxation of a bulk crystal, in our DFT code (6 atoms): 8 s on 16 vCPUs (AMD EPYC).", "r²SCAN relaxation of the bulk crystals on their common plane lattice, in our DFT code (6 atoms): 56 s on 16 vCPUs (Intel Xeon).", "search for the stack's forms with the learned potentials PET-MAD-XS and PET-MAD, 8 runs (114 to 126 atoms): 671 to 1,824 s each on 16 vCPUs (AMD EPYC).", "r²SCAN relaxation of the stack, in our DFT code, 6 runs (111 to 114 atoms): 253 to 1,618 s each on 16 vCPUs (AMD EPYC, Intel Xeon).", "r²SCAN single point of a strained bulk crystal, in our DFT code (6 atoms): 148 s on 16 vCPUs (Intel Xeon).", "search at one count of a lead's atoms with the learned potentials PET-MAD-XS and PET-MAD, 8 runs (117 to 129 atoms): 265 to 1,319 s each on 16 vCPUs (AMD EPYC, Intel Xeon).", "r²SCAN relaxation of the stack, in our DFT code, 24 runs (117 to 126 atoms): 20 to 40 s each on one H100.", "r²SCAN single point, in our DFT code, 2 runs (123 to 126 atoms): 75 to 79 s each on one H100.", "r²SCAN relaxation of one of the parted halves, in our DFT code (50 atoms): 313 s on 16 vCPUs (Intel Xeon).", "r²SCAN single point, in our DFT code, 2 runs (50 to 64 atoms): 303 to 1,238 s each on 16 vCPUs (AMD EPYC).", "PBEsol relaxation of a bulk crystal, in our DFT code, 2 runs (1 to 6 atoms): 6 to 15 s each on 16 vCPUs (AMD EPYC, Intel Xeon).", "PBEsol single point, in our DFT code, 2 runs (50 to 64 atoms): 273 to 450 s each on 16 vCPUs (AMD EPYC).", "RPBE relaxation of a bulk crystal, in our DFT code, 2 runs (1 to 6 atoms): 7 to 14 s each on 16 vCPUs (AMD EPYC).", "RPBE single point, in our DFT code, 2 runs (50 to 64 atoms): 285 to 1,768 s each on 16 vCPUs (AMD EPYC, Intel Xeon).", "r²SCAN relaxation of one of the parted halves, in our DFT code (64 atoms): 10 s on one H100.", "PBEsol single point, in our DFT code (123 atoms): 34 s on one H100.", "RPBE single point, in our DFT code (123 atoms): 43 s on one H100.", "PBEsol single point of a strained bulk crystal, in our DFT code (6 atoms): 22 s on 16 vCPUs (AMD EPYC).", "RPBE single point of a strained bulk crystal, in our DFT code (6 atoms): 52 s on 16 vCPUs (Intel Xeon).", "r²SCAN transmission in our DFT code, 2 runs (233 to 236 atoms): 111 to 114 s each on one H100.", "PBEsol transmission in our DFT code (233 atoms): 116 s on one H100.", "LAK transmission in our DFT code (233 atoms): 150 s on one H100.", "PBEsol+SOC transmission in our DFT code (233 atoms): 674 s on one H100.", "r²SCAN single point, in our DFT code, 2 runs (114 atoms): 1,624 to 1,836 s each on 32 vCPUs (Intel Xeon).", "PBEsol single point, in our DFT code (114 atoms): 659 s on 32 vCPUs (Intel Xeon).", "RPBE single point, in our DFT code (114 atoms): 491 s on 32 vCPUs (AMD EPYC).", "r²SCAN transmission in our DFT code (224 atoms): 1,780 s on 32 vCPUs (Intel Xeon).", "PBEsol transmission in our DFT code (224 atoms): 1,659 s on 32 vCPUs (Intel Xeon).", "LAK transmission in our DFT code (224 atoms): 6,520 s on 32 vCPUs (Intel Xeon)."]}